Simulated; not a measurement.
{"formula": "ZrN", "space_group": "Fm-3m", "property": "surface energy and work function", "of": {"face": "(1 1 0)", "termination": "ZrN, with ZrN at 1.62 Å beneath it as cut"}, "method": {"name": "r²SCAN on a slab", "program": "dft", "known_error": "In our r²SCAN tests, work functions were 0.2 eV too low on average and up to 0.7 (37 faces of 16 crystals), and five elements' mean surface energies within 21% of measurement; compounds' are untested."}, "notes": ["The surface stress is rough: in our test on one face of a metal, it went from 0.8 to 1.9 N/m with the mesh and the thickness.", "The cut breaks 40.3 Zr–Zr (3.24 Å) and 26.9 Zr–N (2.29 Å) bonds per nm², for the two new faces together.", "The slab is bare and stoichiometric. A learned potential (PET-OMat) chose its cut and starting positions, from which r²SCAN relaxed it. A reconstruction may have been missed, and no other thickness was tried."], "caution": "The crystal's structure or ground state is in some doubt; see the notes after the results.", "structure": {"cell": {"a": 4.586}, "sites": [["Zr", "4a", 0, 0, 0], ["N", "4b", 0.5, 0.5, 0.5]], "relaxed_in": "r²SCAN", "starting_structure": "a measured one from the Crystallography Open Database", "slab": {"atoms": 20, "thickness_A": 16.2, "surface_cell": {"a": 3.24, "b": 4.59, "gamma": 90.0}}}, "values": {"surface_energy_J_per_m2": 2.81, "work_function_eV": 2.78, "tensile_surface_stress_averaged_over_directions_N_per_m": 1.3, "outer_atoms_move_out_from_slab_middle_A": {"Zr": -0.13, "N": -0.11}}, "measured": ["Measured on ZrN (Fm-3m): work function 3.9 eV."], "ground_state": {"method": "r²SCAN", "program": "dft", "energy_above_hull_meV_per_atom": 0, "magnetic_order": "none"}, "notes_on_the_results": {"notes": ["Another cut of this face gives 2.27 J/m².", "The remaining notes are on the crystal's structure and ground state.", "Learned potentials relaxed some other structures of this formula and put them higher, and DFT didn't calculate them, so one may still be lower."]}, "run_times": {"this_property": ["The learned potential PET-OMat, screening and relaxations of candidate slabs, 3 runs (at most 112 atoms): from 16 s (1 face) to 27 s (7 faces) on 16 vCPUs, summing to 65 s.", "r²SCAN relaxation in a fixed cell, 4 runs (cell with vacuum): from 13 s (14 atoms, 144 k-points, 4 steps) to 2.6 min (24 atoms, 84 k-points, 7 steps) on 16 vCPUs, summing to 6.0 min.", "r²SCAN single point, 5 runs: from 11 s (14 atoms, 289 k-points, cell with vacuum) to 29 s (4 atoms, 4,250 k-points) on 4 vCPUs (AMD EPYC), summing to 96 s.", "r²SCAN single point, 3 runs (cell with vacuum): from 33 s (20 atoms, 204 k-points) to 38 s (24 atoms, 170 k-points) on 16 vCPUs, summing to 1.8 min.", "Together these used 2.5 vCPU-hours.", "These runs were for 4 cuts of its faces together."]}}